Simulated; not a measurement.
{"formula": "Mg15Si", "space_group": "P-6m2", "property": "orbital make-up of the electronic states", "method": {"name": "r²SCAN, with Löwdin's projections of the states", "program": "our DFT code", "known_error": "In our tests on 61 crystals, our DFT code and VASP agreed within 0.05 eV on a centre and 1 point on a share nine times in ten, but another choice of orbitals often changes a share by 10 to 60% of itself, and typically moves a centre by 0.1 eV, or by 0.3 for an early metal's d and 0.7 for a metal's p."}, "notes": ["Our DFT code projects the states on free atoms' orbitals, made orthogonal by Löwdin's method, and our own script averages over energy, so counts and shares are approximate.", "A shell's centre is the mean energy of the middle 80% of its filled states, over all its element's atoms, and its marks are the means around their 10% and 90% points. Its count includes its share of the bonds, so a formally empty shell has one too.", "Energies are from the Fermi level, and states are counted down to −17 eV. A shell may have gaps between its marks, so its centre is a mean and needn't be a level. Weight in a distant band can pull a mark far out, and the centre too.", "Densities of states are of both spins, and are converged to about 5%, except beside narrow peaks and in dips. Those at the Fermi level are averaged over about 0.1 eV, so beside a steep edge they take in its tail."], "caution": "Some of these results are doubtful; see the notes after them.", "structure": {"cell": {"a": 6.283, "c": 10.193}, "sites": [["Mg", "1a", 0, 0, 0], ["Mg", "2h", "1/3", "2/3", 0.2478], ["Mg", "3j", 0.5016, 0.4984, 0], ["Mg", "3k", 0.4974, 0.5026, 0.5], ["Mg", "6n", 0.8354, 0.1646, 0.2578], ["Si", "1b", 0, 0, 0.5]], "relaxed_in": "r²SCAN", "starting_structure": "a calculated one from the Alexandria database"}, "values": {"filled_shells": {"Si 3p": {"electrons_per_atom": 4.0, "centre_eV": -2.74, "lower_mark_eV": -5.1, "upper_mark_eV": -0.7}}, "states_at_the_fermi_level_per_eV_per_atom": 0.42, "mean_states_per_eV_per_atom_in_ranges_from_the_fermi_level": {"−1.5 to 0 eV": 0.37, "−0.3 to 0 eV": 0.4, "0 to 0.3 eV": 0.37, "0 to 1.5 eV": 0.42}, "shares_at_the_fermi_level_percent": {"Si 3p": 10, "the rest": 90}, "states_at_the_fermi_level_per_eV_per_atom_of_its_element": {"Si 3p": 0.69}}, "ground_state": {"method": "r²SCAN", "program": "our DFT code", "energy_above_hull_meV_per_atom": 68, "magnetic_order": "none"}, "notes_on_the_results": {"notes": ["Within 1.5 eV of the Fermi level the density of states, per eV and atom and averaged over about 0.1 eV, is highest (0.46) at +0.65 eV. Within 1.5 eV of the Fermi level it is lowest (0.29) at −0.70 eV.", "The rest of the states lies in shells that aren't named, such as most elements' outer s, or in no orbital, as between the atoms. At the Fermi level it is so large that the named shells are a poor description. Most metals' empty p shells aren't projected on, so their neighbours' counts and shares take in part of that weight."]}, "run_times": {"this_property": ["Our DFT code, r²SCAN single point with density of states (16 atoms, 196 k-points, 1,008-point k-mesh for the density of states): 29 s on 16 vCPUs (AMD EPYC)."]}}